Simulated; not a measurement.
{"formula": "Tl2NpBr2Cl4", "space_group": "C2/m", "property": "effective masses", "method": {"name": "r²SCAN+rVV10 without spin–orbit coupling or phonons, as the bare bands' conductivity masses, averaged over each edge's carriers at 300 K", "program": "The DFT code and BoltzTraP2 26.3.1"}, "notes": ["A carrier's mass is the harmonic mean over directions.", "The distance to the next band is the least at one k-point, among the states within 0.1 eV of the edge.", "The masses are averaged over magnetic domains.", "The moments are held in their order, which a real crystal may have lost at 300 K. Another order, even of nearly the same energy, can halve or double a heavy mass.", "In reality an actinide's 5f bands are much changed by spin–orbit coupling and by correlation, which are left out, so the figures for any edge that is made of them are only a rough guide.", "The remaining notes are on the crystal's structure and ground state.", "A partly filled 5f shell has several states in r²SCAN, and a calculation can end in one that is up to 0.1 eV per atom above the lowest, with another gap and another ranking of the magnetic orders.", "The ground state's moments on neptunium are the spins alone, without the orbital moments that spin–orbit coupling brings. The real moments on neptunium, and their order, may be quite different, or they may vanish.", "r²SCAN puts the filled 5f levels of neptunium too high and the empty ones too low, so the real gap may be much wider than r²SCAN's, as it was by 1.5 to 2 eV in our tests of three dioxides.", "With spin–orbit coupling a gap in r²SCAN+rVV10 is usually too narrow, so it needn't be nearer the real one than the gap without.", "r²SCAN+rVV10 can choose the wrong magnetic order, or give one to a crystal that really has none."], "caution": "Some of these results are doubtful; see the notes after them.", "values": {"electron_mass_mₑ": 16, "electron_masses_by_direction_mₑ": {"at 13° from a": 10, "at 13° from the normal to the ab plane": 23, "along b": 24}, "electron_density_of_states_mass_mₑ": 11, "effective_density_of_conduction_states_at_300_K_per_cm3": 8.8e+20, "distance_to_the_next_conduction_band_of_its_spin_eV": 0.01, "hole_mass_mₑ": 10, "hole_masses_by_direction_mₑ": {"along c": 6.1, "normal to the bc plane": 11, "along b": 24}, "hole_density_of_states_mass_mₑ": 7.0, "effective_density_of_valence_states_at_300_K_per_cm3": 4.7e+20, "distance_to_the_next_valence_band_of_its_spin_eV": 0.01}, "structure": {"cell": {"a": 13.03, "b": 7.134, "c": 7.344, "beta": 125.58}, "sites": [["Tl", "4i", 0.2409, 0, 0.7703], ["Np", "2a", 0, 0, 0], ["Br", "4i", 0.2564, 0, 0.3332], ["Cl", "8j", 0.0378, 0.2527, 0.7907]], "relaxed_in": "r²SCAN+rVV10", "starting_structure": "a calculated one from the Alexandria database"}, "ground_state": {"method": "r²SCAN+rVV10", "program": "dft", "energy_above_hull_meV_per_atom": 5, "magnetic_order": "antiferromagnetic"}, "notes_on_the_results": {"notes": ["The gap of these bands, 1.72 eV, is well under HSE06's, 3.27, so their edges may be other states than the real ones, or have other shapes.", "The magnetic cell is twice as large as the crystal's primitive cell. That folds the bands, so the next band can be the same one, brought from another wavevector.", "The remaining notes are on the crystal's structure and ground state.", "The crystal's relaxation moved far from the starting structure."], "on_the_method": {"known_error": "We have no test on magnets or on bands as narrow as its electrons' and holes', whose masses depend strongly on the functional, and whose real carriers often hop as small polarons."}}, "run_times": {"this_property": ["r²SCAN+rVV10 single point with band energies, 4 runs (18 atoms, 75 k-points, spin-polarised): from 3.1 min (bands at 56 k-points) to 7.7 min (bands at 320 k-points) on 16 vCPUs (Intel Xeon), summing to 19 min.", "BoltzTraP2, band interpolation and Boltzmann transport (18 atoms, 16 bands, 316 irreducible k-points): 4 s on 4 vCPUs (AMD EPYC).", "Together these used 5.2 vCPU-hours."]}}